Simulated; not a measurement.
{"formula": "Eu3NpO7", "space_group": "P-1", "property": "relaxed structure and formation energy", "method": {"name": "r²SCAN", "program": "dft", "known_error": "On compounds of Pa to Cm in our tests, with or without rVV10, it missed over 50 measured formation enthalpies by 0.07 to 0.08 eV per atom and 147 volumes by 2.2% on average."}, "notes": ["A learned potential took the relaxation's first steps, and DFT finished it. No distortion of lower symmetry was looked for, except any that an order of spins or orbitals brings, so the crystal may be unstable against one.", "The hull is built from a list of measured and predicted phases of these elements, in the same method. Most of those were relaxed by a learned potential and then loosely by DFT, which in a few left the potential's cell as it was.", "In our tests the cohesive energies of Th to Cm missed by up to 1 eV per atom.", "The states at the Fermi level are averaged over about 0.1 eV.", "A label such as Eu1 counts that element's sites, in the structure's order.", "Our list of phases has no other structure of this formula, so none was compared.", "r²SCAN can make the volume of a compound of divalent Eu 5% too small. It also binds trivalent Eu too weakly, by about 0.6 eV for each Eu atom beyond its usual error, in our test against measurement.", "A partly filled 5f shell has several states in r²SCAN, and a calculation can end in one that is up to 0.1 eV per atom above the lowest, with another gap and another ranking of the magnetic orders.", "The moments on neptunium are the spins alone, without the orbital moment, which opposes the spin and is usually as large or larger. The real moments on neptunium, and their order, may be quite different, or they may vanish.", "Neptunium has no stable isotope, so this crystal is radioactive.", "r²SCAN can give a metal moments that are too large, or that the real one lacks, and can choose the wrong order."], "caution": "Some of these results are doubtful; see the notes after them.", "values": {"formation_energy_eV_per_atom": -3.321, "energy_above_hull_meV_per_atom": 0, "cohesive_energy_eV_per_atom": 6.12, "band_gap_eV": 0.0, "states_at_fermi_level_per_eV_per_atom": 0.9, "unenhanced_sommerfeld_coefficient_mJ_per_K2_per_mol_of_atoms": 2.13, "density_g_per_cm3": 8.09, "volume_Å3_per_atom": 15.02, "magnetic_order": "ferrimagnetic", "kind_of_order_is_decided_in_this_method": true, "net_moment_μB_per_formula_unit": 19.0, "dimensions_of_bonding": 3, "is_polar": false, "nearest_neighbours_Å": {"Np–O": 1.96, "Eu–O": 2.24}, "neighbours": {"Eu1": "7 O at 2.24 to 2.53 Å", "Eu2": "7 O at 2.34 to 2.65 Å", "Eu3": "8 O at 2.29 to 3.00 Å [distorted EuO₈ cube]", "Np1 and Np2": "6 O at 1.96 to 2.20 Å [NpO₆ octahedron, uneven bonds, angles 82 to 98°]", "O1, O2 and O5": "1 Np at 2.00 to 2.07 Å and 3 Eu at 2.41 to 2.77 Å", "O3": "2 Np at 2.17 and 2.20 Å (132° apart) and 2 Eu at 2.46 and 2.70 Å", "O4": "1 Np at 1.96 Å and 3 Eu (1 at 2.45, 1 at 2.65 and 1 at 3.00 Å)", "O6": "4 Eu at 2.24 to 2.39 Å", "O7": "4 Eu (1 at 2.24, 1 at 2.29 and 2 at 2.34 Å)"}, "shortest_distances_of_other_pairs_Å": {"Eu–Np": 3.64, "Eu–Eu": 3.65, "Np–Np": 3.99}, "lowest_mixture_of_other_formulas": [{"formula": "Eu6NpO12", "space_group": "R-3", "share_of_atoms": 0.648, "formation_energy_eV_per_atom": -3.236, "structure_is_by_analogy": true}, {"formula": "Eu4Np3O12", "space_group": "P1", "share_of_atoms": 0.216, "formation_energy_eV_per_atom": -3.458, "structure_is_by_analogy": true}, {"formula": "EuNpO4", "space_group": "C2/c", "share_of_atoms": 0.136, "formation_energy_eV_per_atom": -3.383, "structure_is_by_analogy": true}], "energy_above_that_mixture_meV_per_atom": -17}, "structure": {"cell": {"a": 6.592, "b": 6.651, "c": 7.978, "alpha": 89.69, "beta": 72.7, "gamma": 81.81}, "sites": [["Eu", "2i", 0.003, 0.5389, 0.2482], ["Eu", "2i", 0.4656, 0.2772, 0.3803], ["Eu", "2i", 0.4837, 0.2626, 0.8864], ["Np", "1a", 0, 0, 0], ["Np", "1b", 0, 0, 0.5], ["O", "2i", 0.0604, 0.2842, 0.0175], ["O", "2i", 0.0669, 0.29, 0.4536], ["O", "2i", 0.0937, 0.8867, 0.2251], ["O", "2i", 0.3078, 0.9336, 0.4722], ["O", "2i", 0.3281, 0.9368, 0.8795], ["O", "2i", 0.3566, 0.4345, 0.6659], ["O", "2i", 0.3603, 0.4481, 0.1554]], "relaxed_in": "r²SCAN", "before_relaxation": {"source": "a guess, made by putting other elements into another crystal's structure, and relaxing or resizing it with learned potentials", "space_group": "P-1", "cell": {"a": 6.598, "b": 6.638, "c": 7.946, "alpha": 89.68, "beta": 72.74, "gamma": 81.96}, "sites": [["Eu", "2i", 0.0043, 0.5395, 0.2477], ["Eu", "2i", 0.4659, 0.2764, 0.3805], ["Eu", "2i", 0.4822, 0.2618, 0.8872], ["Np", "1a", 0, 0, 0], ["Np", "1b", 0, 0, 0.5], ["O", "2i", 0.0644, 0.2849, 0.0161], ["O", "2i", 0.0681, 0.2903, 0.4528], ["O", "2i", 0.0938, 0.8869, 0.2257], ["O", "2i", 0.3097, 0.9333, 0.4735], ["O", "2i", 0.3301, 0.9354, 0.8805], ["O", "2i", 0.3542, 0.4352, 0.6659], ["O", "2i", 0.3601, 0.4491, 0.1566]]}}, "notes_on_the_results": {"notes": ["Through its 7 O, Eu1 shares edges with 7 Eu and 2 Np, and corners with 1 Eu and 2 Np. Through its 7 O, Eu2 shares edges with 8 Eu and 1 Np, and corners with 1 Eu and 2 Np. Through its 8 O, Eu3 shares edges with 9 Eu and 3 Np. Through its 6 O, each Np shares edges with 6 Eu, and corners with 4 Eu and 2 Np (Np–O–Np 132°).", "The formation energy is relative to distorted bcc Eu (antiferromagnetic in r²SCAN), α-Np and O₂ molecules.", "The relaxed crystal is itself among the listed phases, one built by analogy with a form of Sm₃NbO₇.", "Its Eu has a moment of about 6 μB, which marks it as trivalent, or nearly so. The real trivalent ion has no moment in its ground state, since its orbital moment, which is left out here, cancels its spin. r²SCAN also puts its one empty majority-spin 4f level at or just above the Fermi level, which closes any real gap or makes it far too narrow.", "Any gap is under 0.05 eV. Its Fermi level lies less than 0.1 eV above a gap of about 0.3 eV, with 2 electrons between them for every 22 atoms. r²SCAN puts europium's filled 4f states too high, which often closes a gap, and then makes its magnetic order unreliable. In that functional the crystal's electrons nearly fill whole bands, so the real one may well be a semiconductor. r²SCAN puts the filled 5f levels of neptunium too high and the empty ones too low, which can close a gap, and then makes its magnetic order unreliable. Such salts are usually insulators, so the real crystal may well have a gap.", "Its bands and formation energy have no values with spin–orbit coupling, since the further runs for that didn't find the crystal's magnetic state again. Those runs have no gap, with the coupling or without it."]}, "run_times": {"relaxation_and_ground_state": ["The learned potential PET-OMat, first guess at the structure, which DFT may not use (22 atoms): 11 s on 4 vCPUs (AMD EPYC).", "r²SCAN single point, 106 runs (spin-polarised): from 90 s to 35 min (both of those: 44 atoms, 40 k-points, light settings) on 16 vCPUs, summing to 19 h.", "r²SCAN relaxation (22 atoms, 120 k-points, spin-polarised, 6 steps): 5.7 min on 16 vCPUs (AMD EPYC).", "r²SCAN single point with band energies, 3 runs (22 atoms, 320 k-points, spin-polarised): from 13 min (bands at 53 k-points) to 19 min (bands at 192 k-points) on 16 vCPUs (Intel Xeon), summing to 48 min.", "r²SCAN single point with density of states (22 atoms, 75 k-points, 600-point k-mesh for the density of states, spin-polarised): 4.7 min on 16 vCPUs (Intel Xeon).", "r²SCAN+SOC single point with density of states (22 atoms, 75 k-points, 600-point k-mesh for the density of states): 28 min on 16 vCPUs (AMD EPYC).", "Together these used 324 vCPU-hours."]}}